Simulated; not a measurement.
{"formula": "SrLaAgSn", "space_group": "F-43m", "property": "relaxed structure and formation energy", "method": {"name": "r²SCAN", "program": "dft", "known_error": "On alloys and other crystals with few anions or none in our tests, it missed measured formation enthalpies by 0.05 eV per atom and volumes by 1.5% on average. Its competing phases and elements may have used any of our builds. Put on one zero, their energies agreed within 0.13 meV per atom in nine of ten, but about one magnetic run in fifty ended in another state."}, "notes": ["A learned potential took the relaxation's first steps, and DFT finished it. No distortion of lower symmetry was looked for, except any that an order of spins or orbitals brings, so the crystal may be unstable against one.", "The values with spin–orbit coupling rest on a further run, with no atom moved. All the others leave it out.", "The hull is built from a list of measured and predicted phases of these elements, in the same method. Most of those were relaxed by a learned potential and then loosely by DFT, which in a few left the potential's cell as it was.", "In our tests the cohesive energies of 22 transition metals missed by 0.4 eV per atom on average, and a compound carries its elements' errors in proportion.", "The states at the Fermi level are averaged over about 0.1 eV.", "Our list of phases has no other structure of this formula, so none was compared.", "r²SCAN puts grey tin, the reference for Sn, about 0.1 eV per atom too far below white tin, the metal (against the real difference in Mehl et al., arXiv:2010.07168). So a metal's formation energy can be about 0.1 eV too high for each Sn atom, as our fit to measured intermetallics also finds, with a wide scatter. That changes its energy above the hull only where elemental Sn is a competing phase."], "values": {"formation_energy_eV_per_atom": -0.591, "energy_above_hull_meV_per_atom": 65, "cohesive_energy_eV_per_atom": 3.56, "band_gap_eV": 0.0, "states_at_fermi_level_per_eV_per_atom": 0.28, "unenhanced_sommerfeld_coefficient_mJ_per_K2_per_mol_of_atoms": 0.65, "density_g_per_cm3": 6.2, "volume_Å3_per_atom": 30.34, "magnetic_order": "none", "formation_energy_with_spin_orbit_eV_per_atom": -0.593, "band_gap_with_spin_orbit_eV": 0.0, "states_at_fermi_level_with_spin_orbit_per_eV_per_atom": 0.25, "dimensions_of_bonding": 3, "is_polar": false, "nearest_neighbours_Å": {"La–Ag": 3.4, "Sr–Ag": 3.4, "Sr–Sn": 3.4}, "neighbours": {"Sr": "4 Ag at 3.40 Å, 4 Sn at 3.40 Å and 6 La at 3.93 Å", "La": "4 Ag at 3.40 Å, 4 Sn at 3.40 Å and 6 Sr at 3.93 Å", "Ag": "4 La at 3.40 Å and 4 Sr at 3.40 Å", "Sn": "4 Sr at 3.40 Å and 4 La at 3.40 Å"}, "shortest_distances_of_other_pairs_Å": {"Ag–Sn": 3.93}, "lowest_mixture_of_other_formulas": [{"formula": "La4Sn3", "space_group": "I-43d", "share_of_atoms": 0.438, "formation_energy_eV_per_atom": -0.931, "structure_is_by_analogy": true}, {"formula": "SrAg2", "space_group": "Imma", "share_of_atoms": 0.375, "formation_energy_eV_per_atom": -0.287, "structure_is_from": "the Materials Project"}, {"formula": "Sr2Sn", "space_group": "Pnma", "share_of_atoms": 0.188, "formation_energy_eV_per_atom": -0.753, "structure_is_from": "the Materials Project"}], "energy_above_that_mixture_meV_per_atom": 65}, "structure": {"cell": {"a": 7.859}, "sites": [["Sr", "4a", 0, 0, 0], ["La", "4b", 0.5, 0.5, 0.5], ["Ag", "4c", 0.25, 0.25, 0.25], ["Sn", "4d", 0.75, 0.75, 0.75]], "relaxed_in": "r²SCAN", "before_relaxation": {"source": "a calculated one from the Alexandria database", "space_group": "F-43m", "cell": {"a": 7.876}, "sites": [["Sr", "4a", 0, 0, 0], ["La", "4b", 0.5, 0.5, 0.5], ["Ag", "4c", 0.25, 0.25, 0.25], ["Sn", "4d", 0.75, 0.75, 0.75]]}}, "notes_on_the_results": {"notes": ["The formation energy is relative to fcc Sr (ferromagnetic in r²SCAN, unlike the real metal; the moments lower that metal by about 8 meV per Sr atom), double hcp La, fcc Ag and grey Sn.", "No lower state came from starting with parallel spins.", "It has no gap, as the valence and conduction bands overlap, by at least 0.28 eV.", "With spin–orbit coupling it has no gap, as the valence and conduction bands overlap by at least 0.24 eV. Without it there is none, as they overlap by at least 0.28 eV. The two overlaps come from different k-points, so a change in them needn't all be the coupling's."]}, "run_times": {"relaxation_and_ground_state": ["The learned potential PET-MAD, first guess at the structure, which DFT may not use (4 atoms): 13 s on 4 vCPUs (AMD EPYC).", "r²SCAN single point, 4 runs (4 atoms): from 5 s (7×7×7 k-mesh, light settings) to 9 s (7×7×7 k-mesh, spin-polarised, light settings) on 4 vCPUs (AMD EPYC), summing to 31 s.", "r²SCAN relaxation, 2 runs (4 atoms, 3 steps): 11 s (7×7×7 k-mesh) and 20 s (12×12×12 k-mesh) on 4 vCPUs (AMD EPYC).", "r²SCAN single point with band energies, 4 runs (4 atoms, 7×7×7 k-mesh): from 7 s (bands at 13 k-points) to 15 s (bands at 201 k-points) on 4 vCPUs (AMD EPYC), summing to 42 s.", "r²SCAN single point with density of states (4 atoms, 11×11×11 k-mesh): 14 s on 4 vCPUs (AMD EPYC).", "r²SCAN+SOC single point with density of states (4 atoms, 11×11×11 k-mesh): 14 s on 16 vCPUs (AMD EPYC).", "r²SCAN+SOC single point with band energies (4 atoms, 11×11×11 k-mesh, bands at 10 k-points): 12 s on 16 vCPUs (AMD EPYC).", "Together these used 16 vCPU-minutes."]}}